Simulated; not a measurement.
{"formula": "C10H20MgO12", "space_group": "P-1", "property": "band gap", "method": {"name": "HSE06, without phonons or spin–orbit coupling, but for the values that name the coupling", "program": "dft", "known_error": "In our tests on crystals of molecules or rare-gas atoms, HSE06's gap was 2 to 4.6 eV narrower than our G₀W₀'s and 3.8 narrower than one measured band gap, though 0.3 above one edge of absorption."}, "notes": ["Coordinates of k are in the reciprocal axes of the conventional cell."], "values": {"band_gap_eV": 4.25, "gap_type": "direct", "valence_top_at": "zone-boundary point k = (0.5, −0.5, 0.5)", "conduction_bottom_at": "zone-boundary point k = (0.5, −0.5, 0.5)", "least_direct_gap_eV": 4.25, "band_gap_with_spin_orbit_eV": 4.25}, "structure": {"cell": {"a": 5.301, "b": 6.391, "c": 11.321, "alpha": 101.9, "beta": 93.22, "gamma": 107.42}, "sites": [["Mg", "1a", 0, 0, 0], ["H", "2i", 0.0195, 0.1344, 0.7991], ["H", "2i", 0.1236, 0.7191, 0.7137], ["H", "2i", 0.1795, 0.1878, 0.4245], ["H", "2i", 0.2188, 0.6983, 0.0427], ["H", "2i", 0.3194, 0.2544, 0.8608], ["H", "2i", 0.2921, 0.0717, 0.5935], ["H", "2i", 0.3551, 0.777, 0.9331], ["H", "2i", 0.34, 0.1439, 0.2], ["H", "2i", 0.3388, 0.3675, 0.1595], ["H", "2i", 0.4383, 0.7371, 0.4543], ["C", "2i", 0.0694, 0.6238, 0.6198], ["C", "2i", 0.1014, 0.3238, 0.4587], ["C", "2i", 0.1716, 0.4486, 0.5789], ["C", "2i", 0.3663, 0.7736, 0.2735], ["C", "2i", 0.4488, 0.2358, 0.6225], ["O", "2i", 0.1576, 0.133, 0.8616], ["O", "2i", 0.1929, 0.7611, 0.9722], ["O", "2i", 0.2633, 0.9286, 0.2941], ["O", "2i", 0.3285, 0.2075, 0.1292], ["O", "2i", 0.3398, 0.4114, 0.6622], ["O", "2i", 0.3305, 0.6321, 0.1729]], "relaxed_in": "r²SCAN+rVV10", "starting_structure": "a measured one from the Crystallography Open Database"}, "ground_state": {"method": "r²SCAN+rVV10", "program": "dft", "energy_above_hull_meV_per_atom": 123, "band_gap_eV": 3.38, "magnetic_order": "none"}, "notes_on_the_results": {"notes": ["Spin–orbit coupling doesn't change the gap in r²SCAN on this structure, and so is taken not to change HSE06's.", "The remaining notes are on the crystal's structure and ground state.", "Its volume ends 7% smaller than in the measured structure from which it began. The calculation leaves out thermal and zero-point expansion."]}, "run_times": {"this_property": ["HSE06 single point with band energies (43 atoms, 18 k-points, bands at 6 k-points): 20 s on 16 vCPUs (AMD EPYC).", "r²SCAN single point, 2 runs (43 atoms): 6 s (30 k-points) and 18 s (126 k-points) on 16 vCPUs (AMD EPYC).", "r²SCAN single point with band energies, 3 runs (43 atoms, 30 k-points): from 10 s (bands at 60 k-points) to 17 s (bands at 111 k-points) on 16 vCPUs (AMD EPYC), summing to 39 s.", "r²SCAN+SOC single point with band energies (43 atoms, 30 k-points, with a search for the band edges over many further k-points): 21 s on 16 vCPUs (AMD EPYC).", "Together these used 28 vCPU-minutes.", "Of these, the runs added for a study of the band edges with spin–orbit coupling (methods run: r²SCAN, r²SCAN+SOC) used 22 vCPU-minutes.", "A calculation may also rest on runs that weren't added for it."]}}